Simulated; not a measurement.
{"reaction": "[Pb(H₂O)₆]²⁺ + C₂H₄O₇P₂⁴⁻ ⇌ [Pb(C₂H₄O₇P₂)(H₂O)]²⁻ + 5 H₂O", "what": "Binding of C₂H₄O₇P₂⁴⁻, to give Pb(II) with 1 × 1-hydroxyethane-1,1-diphosphonate, at a net charge of −2", "ligand": {"name": "1-hydroxyethane-1,1-diphosphonate", "as_a_neutral_molecule": "C₂H₈O₇P₂", "SMILES_without_its_movable_protons,_and_with_its_donors_numbered": "[O-:1]P([O-:2])(=[O:3])C(C)([O-:7])P([O-:4])([O-:5])=[O:6]"}, "about": "An equilibrium in water at 25 °C and infinite dilution, of the sort that decides what wet etches, cleans and polishes dissolve and keep in solution. A complex here has one central atom, and is given in its lowest form found, with whatever number of bound waters that has. Ions and ligands are crossed to fill series, so many of these species would really precipitate, polymerise or react further, or form too slowly to be seen, and none of that is considered.", "series": ["Binding of C₂H₄O₇P₂⁴⁻, to give M(II) with 1 × 1-hydroxyethane-1,1-diphosphonate, at a net charge of −2", "Binding of L, with a charge of −4, to give Pb(II) with 1 × L, at a net charge of −2", "Binding of C₂H₄O₇P₂⁴⁻, to give Pb(II) with n × 1-hydroxyethane-1,1-diphosphonate, at a net charge of +2 − 4n"], "method": {"solvent": "There are two models of the water, both inside a continuum. The fuller one gives each solute 12 explicit outer waters, beyond any that are bound to its centre. The other has no outer waters. The continuum has no hydrogen bonds, and hydrates small or highly charged ions too weakly, so without outer waters a reaction that neutralises charge is often too favourable by many powers of ten.", "structures": "The learned potential OrbMol-v2, with a cheap continuum and corrections from DFT, searched the number of bound waters, the donors, the protons' places, the shape and the conformation. The lowest forms were then relaxed in B3LYP-D4 by PySCF, in C-PCM water with SMD's radii, with def2-SVP on H to F, def2-TZVP on heavier atoms (less the main groups' f functions), and diffuse functions on N, chalcogens and halogens. They were ranked by their free energy in ωB97M-V, the main method, less 8 kJ/mol for each bound water, which is our estimate of its gain from outer waters. The lowest was given outer waters, as were any close second and any likely form with one or two more bound waters, which may last only among outer ones. The lowest of those was then taken, by that method and the potential's vibrations, or by DFT's own where those were in doubt. It's used in every method. The model with no outer waters uses the form from which that cluster was begun, which needn't be its own lowest. Except under its clusters, a species is described below as it is with no outer waters.", "outer_waters": "The learned potential searched about 250 arrangements of the outer waters on that form, and B3LYP-D4 relaxed the whole of the likeliest cluster in which the solute keeps its protons and ligands. Its vibrations are from one-sided differences of DFT's forces, less the potential's estimate of their anharmonic error. A solute X has the chemical potential of X(H₂O)₁₂, less that of (H₂O)₁₂ at a twelfth of the liquid's concentration. One minimum so stands for the liquid's many arrangements. Bound waters may come off as it relaxes, which leaves more than 12 outer ones, and those further ones are subtracted at water's own chemical potential. The solute's conformation isn't searched again among the waters, so it may keep an inner hydrogen bond that they would really open. A free ligand, or an ion with only water's ligands, usually has the mean of two or three independent searches. Any CCSD(T) value with outer waters is ωB97M-V's, plus what CCSD(T) changes in the reaction without them, in which each proton is for this counted as H₃O⁺ less H₂O. There is none if a species has another form among the waters.", "free_energies": "All methods share the terms for nuclear motion: a rigid rotor with B3LYP-D4's unscaled harmonic vibrations, from differences of its forces, with Grimme's free-rotor entropy for modes under about 100 cm⁻¹. Small imaginary wavenumbers, which waters' nearly free turns often give, count as real. The terms include the spin's multiplicity and the symmetry number, which for a complex and its clusters is that of its donors on the nearest ideal polyhedron, halved if it's chiral and its ligand isn't. A linear complex has the whole molecule's, if that is larger. Other forms, conformers and orbital degeneracy aren't counted. Solutes are at 1 mol/L, and water is the pure liquid.", "energies": "Final energies are single points by PySCF, in the def2-TZVPD basis with density fitting, in SMD's continuum of water at 25 °C, with SMD18's radii for Br and I and at least 2 Å for each metal. Elements past Kr have def2's scalar-relativistic core potentials, and there is no other relativity, no spin–orbit coupling and no counterpoise correction. The second continuum is C-PCM, with 1.2 times the van der Waals radii (1.32 Å for H, and at least 2.4 Å for metals) and no surface tensions. The values in a vacuum are on the same structures. There most ions with two or more negative charges don't bind their last electrons, which only the basis holds in.", "water": "With outer waters, a water molecule's chemical potential is the step from (H₂O)₁₂ to (H₂O)₁₃, by the means of about 16 searches of each. Without them, it's that of one molecule in the continuum, at 55.34 mol/L.", "properties": "Charges, spins and Wiberg's bond orders are of ωB97M-V's orbitals in SMD, in intrinsic atomic orbitals that are built on the free atoms' Hartree–Fock orbitals. The frontier levels are that calculation's too, where the lowest empty one is often a diffuse state, and the dipole is about the centre of mass.", "tests": "Of 464 species that were searched again with twice the starts, 13 came out over 14 kJ/mol lower with outer waters, which is 2.5 powers of ten in a constant, and 13 as much higher. The largest fall was 25 kJ/mol. Of 925 searches of outer waters on ions that had several, 1 ended over 25 kJ/mol above their middle one, or the lower of two. Such a stray is left out, but wouldn't be noticed in a complex with a ligand, which nearly always has only one. In 189 reactions with no outer waters, ωB97M-V/def2-QZVPPD was 2.9 kJ/mol from the main method on average (4.2% of their free energies' mean size). In 189 reactions with no outer waters, ωB97M-V by Psi4 was 0.9 kJ/mol from the main method on average (1.3% of their free energies' mean size).", "runs": "The runs below include those on rival forms, whose warnings needn't apply to the forms that are used."}, "results": [{"model": "with 12 outer waters", "equation": "[Pb(H₂O)₆]²⁺ + C₂H₄O₇P₂⁴⁻ ⇌ [Pb(C₂H₄O₇P₂)(H₂O)]²⁻ + 5 H₂O", "known_error": "Against 553 binding constants that were measured, or follow from measured constants, ωB97M-V's values with 12 outer waters were 2.5 powers of ten off on average (50% of their mean size), with a mean error of +1.8. The other methods' average misses were: PBE0-D3(BJ) 3.3, r²SCAN-D4 2.9, CCSD(T) 2.5 (on 131). Between like-charged cases that differ only in the ion or the ligand, the 2741 changes were off by 67% of their measured mean size, and 92% of the 1754 of a power of ten or more had the right sign. Within one oxidation state, the 2708 changes were off by 67% of their measured mean size, and 92% of the 1736 of a power of ten or more had the right sign. The check of ωB97M-V, whose marks were 2 powers of ten, 50% and 85%, was missed. For the 172 with a ligand that we class, like this one, as binding by two donors, the mean error was +2.3, with a standard deviation of 1.8. For the 20 with this case's charges, the mean error was +9.3, with a standard deviation of 4.6. For the 24 with this ion, the mean error was +0.6, with a standard deviation of 2.6. For the 5 with this ligand, the mean error was +2.5, with a standard deviation of 1.8.", "scatter": "Independent searches of one solute's outer waters scatter by about 6 kJ/mol, which here is a standard deviation of about 1.4 in the value.", "log₁₀ K of binding": {"ωB97M-V": 17.3, "PBE0-D3(BJ)": 18.7, "r²SCAN-D4": 17.9}, "agreement": "The 3 methods agree in sign, and span 1.4, or 8% of ωB97M-V's value. They share the structures and the model of the water, whose errors aren't in that spread."}, {"model": "with no outer waters", "equation": "[Pb(H₂O)₆]²⁺ + C₂H₄O₇P₂⁴⁻ ⇌ [Pb(C₂H₄O₇P₂)(H₂O)]²⁻ + 5 H₂O", "known_error": "Against 553 binding constants that were measured, or follow from measured constants, ωB97M-V's values with no outer waters were 9.3 powers of ten off on average (185% of their mean size), with a mean error of +9.3. The other methods' average misses were: PBE0-D3(BJ) 10.0, r²SCAN-D4 10.1, LC-ωPBE-D3(BJ) 10.4, CCSD(T) 9.1 (on 188). Between like-charged cases that differ only in the ion or the ligand, the 2741 changes were off by 121% of their measured mean size, and 93% of the 1754 of a power of ten or more had the right sign. Within one oxidation state, the 2708 changes were off by 120% of their measured mean size, and 93% of the 1736 of a power of ten or more had the right sign. The check of ωB97M-V, whose marks were 2 powers of ten, 50% and 85%, was missed. For the 172 with a ligand that we class, like this one, as binding by two donors, the mean error was +9.8, with a standard deviation of 4.6. For the 20 with this case's charges, the mean error was +22.1, with a standard deviation of 4.2. For the 24 with this ion, the mean error was +7.2, with a standard deviation of 5.2. For the 5 with this ligand, the mean error was +17.5, with a standard deviation of 4.3.", "log₁₀ K of binding": {"ωB97M-V": 33.2, "PBE0-D3(BJ)": 34.8, "r²SCAN-D4": 33.5, "LC-ωPBE-D3(BJ)": 35.6}, "agreement": "The 4 methods agree in sign, and span 2.4, or 7% of ωB97M-V's value. They share the structures and the model of the water, whose errors aren't in that spread.", "in_another_continuum": {"ωB97M-V in C-PCM": 50.5}}], "free_energy's_parts_kJ_per_mol": {"ωB97M-V energy in a vacuum": -3112.9, "ωB97M-V SMD solvation": 2994.1, "B3LYP-D4 nuclear motion, with spin and symmetry": -70.9, "total with no outer waters": -189.7, "ωB97M-V change to the model with outer waters": 91.1, "total with 12 outer waters": -98.6}, "species": [{"species": "[Pb(H₂O)₆]²⁺", "spin": "singlet", "coordination_number": 6, "shape": "distorted pentagonal pyramidal", "bonds_to_the_centre": [{"donor": "H₂O", "B3LYP-D4_lengths_Å": [2.496, 2.624, 2.641, 2.651, 2.682, 2.748], "ωB97M-V_bond_orders": [0.26, 0.2, 0.2, 0.19, 0.18, 0.15]}], "ωB97M-V_charges_e": {"Pb": 1.35, "H₂O, on average": 0.11}, "most_positive_proton": {"on": "O", "ωB97M-V_charge_e": 0.43, "B3LYP-D4_bond_length_Å": 0.972}, "ωB97M-V_levels_eV": {"highest filled": -10.929, "lowest empty": 0.47}, "ωB97M-V_dipole_D": 7.43, "ωB97M-V_SMD_solvation_energy_kJ_per_mol": -942.1, "B3LYP-D4_zero_point_energy_kJ_per_mol": 370.8, "symmetry_number": 5, "searched": {"relaxations by the learned potential": 264, "constitutions ranked by DFT": 13, "forms that DFT began to relax": 8}, "other_forms": [{"form": "[Pb(H₂O)₅]²⁺", "spin": "singlet", "shape": "square pyramidal", "donors": {"H₂O": 5}, "free_energy_above_it_with_no_outer_waters_kJ_per_mol": {"ωB97M-V": -4.6, "PBE0-D3(BJ)": -6.3, "r²SCAN-D4": -2.1, "LC-ωPBE-D3(BJ)": -7.9}}, {"form": "[Pb(H₂O)₄]²⁺", "spin": "singlet", "shape": "seesaw", "donors": {"H₂O": 4}, "free_energy_above_it_with_no_outer_waters_kJ_per_mol": {"ωB97M-V": -4.3, "PBE0-D3(BJ)": -5.6, "r²SCAN-D4": 0.9, "LC-ωPBE-D3(BJ)": -10.1}}, {"form": "[Pb(H₂O)₃]²⁺", "spin": "singlet", "shape": "trigonal pyramidal", "donors": {"H₂O": 3}, "free_energy_above_it_with_no_outer_waters_kJ_per_mol": {"ωB97M-V": -1.7, "PBE0-D3(BJ)": -2.8, "r²SCAN-D4": 7.3, "LC-ωPBE-D3(BJ)": -9.8}}], "forms_compared_with_outer_waters": {"about": "Each is from its own search, and as DFT left it. Their free energies are by ωB97M-V and the learned potential's vibrations, and are unsure by about 10 kJ/mol. ", "forms": [{"form": "[Pb(H₂O)₆]²⁺", "spin": "singlet", "shape": "pentagonal pyramidal", "donors": {"H₂O": 6}, "free_energy_kJ_per_mol": 0}, {"form": "[Pb(H₂O)₅]²⁺", "spin": "singlet", "shape": "square pyramidal", "donors": {"H₂O": 5}, "free_energy_kJ_per_mol": 2}, {"form": "[Pb(H₂O)₇]²⁺", "spin": "singlet", "shape": "pentagonal bipyramidal", "donors": {"H₂O": 7}, "free_energy_kJ_per_mol": 9}]}, "its_clusters_with_outer_waters": [{"hydrogen_bonds_given_to_the_outer_waters": 11, "hydrogen_bonds_taken_from_them": 6, "ωB97M-V_charge_on_them_e": 0.38, "B3LYP-D4_bonds_to_the_centre_Å": {"H₂O": [2.484, 2.65, 2.679, 2.708, 2.711, 2.745]}, "ωB97M-V_chemical_potential_less_that_with_no_outer_waters_kJ_per_mol": 3.3}, {"its_form_in_this_cluster": {"form": "[Pb(H₂O)₅]²⁺", "spin": "singlet", "shape": "square pyramidal", "donors": {"H₂O": 5}}, "hydrogen_bonds_given_to_the_outer_waters": 10, "hydrogen_bonds_taken_from_them": 4, "ωB97M-V_charge_on_them_e": 0.47, "B3LYP-D4_bonds_to_the_centre_Å": {"H₂O": [2.477, 2.546, 2.612, 2.627, 2.678]}, "ωB97M-V_chemical_potential_less_that_with_no_outer_waters_kJ_per_mol": 5.2}]}, {"species": "C₂H₄O₇P₂⁴⁻", "spin": "singlet", "the_ligands'_movable_protons_are_on": {"alcohol O": 1}, "most_positive_proton": {"on": "O", "ωB97M-V_charge_e": 0.375, "B3LYP-D4_bond_length_Å": 0.977}, "ωB97M-V_most_negative_donor's_charge_e": -1.23, "ωB97M-V_levels_eV": {"highest filled": -8.536, "lowest empty": 1.24}, "ωB97M-V_dipole_D": 9.44, "ωB97M-V_SMD_solvation_energy_kJ_per_mol": -3119.6, "B3LYP-D4_zero_point_energy_kJ_per_mol": 216.3, "symmetry_number": 1, "searched": {"relaxations by the learned potential": 264, "constitutions ranked by DFT": 2, "forms that DFT began to relax": 5}, "its_clusters_with_outer_waters": [{"hydrogen_bonds_given_to_the_outer_waters": 0, "hydrogen_bonds_taken_from_them": 15, "ωB97M-V_charge_on_them_e": -1.2, "ωB97M-V_chemical_potential_less_that_with_no_outer_waters_kJ_per_mol": -110.8}, {"hydrogen_bonds_given_to_the_outer_waters": 0, "hydrogen_bonds_taken_from_them": 14, "ωB97M-V_charge_on_them_e": -1.15, "ωB97M-V_chemical_potential_less_that_with_no_outer_waters_kJ_per_mol": -105.7}, {"hydrogen_bonds_given_to_the_outer_waters": 0, "hydrogen_bonds_taken_from_them": 15, "ωB97M-V_charge_on_them_e": -1.21, "ωB97M-V_chemical_potential_less_that_with_no_outer_waters_kJ_per_mol": -111.9}]}, {"species": "[Pb(C₂H₄O₇P₂)(H₂O)]²⁻", "spin": "singlet", "coordination_number": 4, "shape": "distorted pyramidal, with the ion at the apex", "bonds_to_the_centre": [{"donor": "phosphoryl O of C₂H₄O₇P₂", "B3LYP-D4_lengths_Å": [2.321, 2.393, 2.564], "ωB97M-V_bond_orders": [0.41, 0.35, 0.25]}, {"donor": "H₂O", "B3LYP-D4_lengths_Å": [2.632], "ωB97M-V_bond_orders": [0.21]}], "ωB97M-V_charges_e": {"Pb": 1.25, "C₂H₄O₇P₂": -3.26, "H₂O": 0.0}, "the_ligands'_movable_protons_are_on": {"alcohol O": 1}, "most_positive_proton": {"on": "O", "ωB97M-V_charge_e": 0.407, "B3LYP-D4_bond_length_Å": 0.97}, "ωB97M-V_levels_eV": {"highest filled": -9.209, "lowest empty": 0.918}, "ωB97M-V_dipole_D": 22.94, "ωB97M-V_SMD_solvation_energy_kJ_per_mol": -913.7, "B3LYP-D4_zero_point_energy_kJ_per_mol": 285.4, "symmetry_number": 0.5, "searched": {"relaxations by the learned potential": 308, "constitutions ranked by DFT": 32, "forms that DFT began to relax": 9}, "other_forms": [{"form": "[Pb(C₂H₄O₇P₂)(H₂O)₂]²⁻", "spin": "singlet", "shape": "seesaw", "donors": {"phosphoryl O of C₂H₄O₇P₂": 2, "H₂O": 2}, "the_ligands'_movable_protons_are_on": {"alcohol O": 1}, "free_energy_above_it_with_no_outer_waters_kJ_per_mol": {"ωB97M-V": 12.4, "PBE0-D3(BJ)": 6.0, "r²SCAN-D4": 6.5, "LC-ωPBE-D3(BJ)": 11.2}}], "B3LYP-D4_harmonic_wavenumbers_cm⁻¹": "59 77 97 128 158 164 176 207 208 213 241 249 259 284 301 305 348 389 395 399 463 477 494 516 523 537 549 634 783 900 908 946 958 982 1007 1066 1082 1103 1117 1140 1305 1373 1436 1442 1600 2980 3030 3110 3133 3654 3806", "B3LYP-D4_atoms_Å": "Pb 0.000 0.000 0.000; O -3.156 -2.746 1.365; P -2.144 -2.096 0.452; O -0.669 -2.328 0.842; O -2.307 -0.551 0.315; C -2.379 -2.744 -1.273; C -3.867 -2.769 -1.643; O -1.859 -4.095 -1.285; P -1.422 -1.779 -2.561; O -0.084 -1.316 -1.910; O -2.249 -0.560 -2.974; O -1.175 -2.794 -3.664; H -4.001 -3.084 -2.690; H -4.400 -3.481 -0.996; H -4.327 -1.778 -1.522; O -1.227 1.535 -1.751; H -1.585 -4.267 -2.205; H -1.690 0.797 -2.260; H -1.935 2.020 -1.299", "forms_compared_with_outer_waters": {"about": "Each is from its own search, and as DFT left it. Their free energies are by ωB97M-V and the learned potential's vibrations, and are unsure by about 10 kJ/mol. ", "forms": [{"form": "[Pb(C₂H₄O₇P₂)(H₂O)]²⁻", "spin": "singlet", "shape": "seesaw", "donors": {"phosphoryl O of C₂H₄O₇P₂": 3, "H₂O": 1}, "the_ligands'_movable_protons_are_on": {"alcohol O": 1}, "free_energy_kJ_per_mol": 0}, {"form": "[Pb(C₂H₄O₇P₂)(H₂O)₃]²⁻", "spin": "singlet", "shape": "square pyramidal", "donors": {"phosphoryl O of C₂H₄O₇P₂": 2, "H₂O": 3}, "the_ligands'_movable_protons_are_on": {"alcohol O": 1}, "free_energy_kJ_per_mol": 4}]}, "its_clusters_with_outer_waters": [{"hydrogen_bonds_given_to_the_outer_waters": 1, "hydrogen_bonds_taken_from_them": 10, "ωB97M-V_charge_on_them_e": -0.67, "B3LYP-D4_bonds_to_the_centre_Å": {"phosphoryl O of C₂H₄O₇P₂": [2.319, 2.385, 2.789], "H₂O": [2.505]}, "ωB97M-V_chemical_potential_less_that_with_no_outer_waters_kJ_per_mol": -59.3}], "the_first_cluster's_B3LYP-D4_atoms_Å": "Pb 0.000 0.000 0.000; O -3.077 -2.745 1.786; P -2.113 -2.183 0.758; O -0.638 -2.521 1.009; O -2.213 -0.637 0.621; C -2.581 -2.837 -0.911; C -4.101 -2.821 -1.103; O -2.096 -4.195 -0.970; P -1.744 -1.893 -2.288; O -0.357 -1.431 -1.790; O -2.612 -0.686 -2.658; O -1.595 -2.926 -3.403; H -4.362 -3.121 -2.129; H -4.567 -3.530 -0.404; H -4.519 -1.823 -0.919; O -1.179 1.427 -1.687; H -2.025 -4.439 -1.909; H -1.742 0.748 -2.143; H -1.825 2.084 -1.324; O 0.294 -4.150 3.007; H -0.036 -3.509 2.329; H 0.552 -4.929 2.469; O -5.642 -2.024 2.060; H -5.824 -2.032 3.012; H -4.700 -2.333 1.974; O 0.739 -6.219 1.104; H 0.960 -5.479 0.486; H -0.235 -6.332 1.000; O 1.238 -3.973 -0.408; H 0.518 -3.427 -0.014; H 0.993 -4.102 -1.353; O -4.699 0.845 -1.591; H -4.814 0.612 -0.638; H -3.989 0.245 -1.913; O -3.236 3.063 -0.930; H -3.842 2.320 -1.191; H -3.352 3.149 0.029; O -2.062 -6.282 0.884; H -2.244 -5.862 1.757; H -2.149 -5.545 0.240; O -4.659 0.428 1.122; H -5.136 -0.354 1.478; H -3.736 0.093 1.001; O -4.268 -0.585 -4.787; H -3.839 -0.009 -5.437; H -3.642 -0.609 -4.016; O -2.406 -4.887 3.286; H -1.442 -4.709 3.374; H -2.717 -4.095 2.779; O -3.632 -3.313 -5.186; H -3.976 -2.395 -5.191; H -2.885 -3.247 -4.542; O 0.603 -4.460 -3.093; H 1.294 -4.118 -3.678; H -0.190 -3.885 -3.265"}], "run_times": ["a search by a learned potential (OrbMol-v2, with a cheap continuum), with single points by B3LYP-D4 in C-PCM water in PySCF, 2 runs (3 to 25 atoms): 18 to 259 s each on 8 vCPUs (AMD EPYC).", "relaxation of the likeliest forms by B3LYP-D4 in C-PCM water, in PySCF, 4 runs (13 to 22 atoms): 160 to 344 s each on 8 vCPUs (AMD EPYC).", "a search by a learned potential (OrbMol-v2, with a cheap continuum), with single points and forces by B3LYP-D4 in C-PCM water in PySCF (22 atoms): 365 s on 8 vCPUs (AMD EPYC).", "relaxation of the likeliest forms by B3LYP-D4 in C-PCM water, in PySCF (3 atoms): 17 s on 4 vCPUs (AMD EPYC).", "vibrations by B3LYP-D4 in C-PCM water, in PySCF, 4 runs (3 to 13 atoms): 5 to 364 s each on 4 vCPUs (AMD EPYC, Intel Xeon).", "def2-TZVPD single points in PySCF, in four functionals in SMD water, and in ωB97M-V also in C-PCM and a vacuum, 11 runs (3 to 22 atoms): 11 to 874 s each on 4 vCPUs (AMD EPYC, Intel Xeon).", "vibrations by B3LYP-D4 in C-PCM water, in PySCF, 5 runs (15 to 22 atoms): 172 to 1,040 s each on 16 vCPUs (AMD EPYC, Intel Xeon).", "a search for forms with more bound waters by a learned potential (OrbMol-v2, with a cheap continuum), with single points by B3LYP-D4 in C-PCM water in PySCF, 2 runs (22 to 28 atoms): 85 to 244 s each on 8 vCPUs (AMD EPYC).", "a search of outer waters by a learned potential (OrbMol-v2, with a cheap continuum), 12 runs (51 to 61 atoms): 512 to 1,289 s each on 32 vCPUs (AMD EPYC, Intel Xeon).", "relaxation with outer waters by B3LYP-D4 in C-PCM water, in PySCF, 9 runs (51 to 58 atoms): 666 to 1,515 s each on 16 vCPUs (AMD EPYC, Intel Xeon).", "def2-TZVPD single points in PySCF, in three functionals in SMD water, 4 runs (52 to 55 atoms): 645 to 994 s each on 16 vCPUs (AMD EPYC, Intel Xeon).", "def2-TZVPD single points in PySCF, in three functionals in SMD water, 8 runs (51 to 61 atoms): 578 to 1,529 s each on 32 vCPUs (AMD EPYC, Intel Xeon).", "vibrations with outer waters by B3LYP-D4 in C-PCM water, in PySCF, 13 runs (51 to 55 atoms): 1,753 to 2,969 s each on 32 vCPUs (AMD EPYC, Intel Xeon).", "a search by a learned potential (OrbMol-v2, with a cheap continuum), with single points by B3LYP-D4 in C-PCM water in PySCF (15 atoms): 89 s on 16 vCPUs (Intel Xeon).", "a search by a learned potential (OrbMol-v2, with a cheap continuum), with single points and forces by B3LYP-D4 in C-PCM water in PySCF (34 atoms): 1,368 s on 16 vCPUs (Intel Xeon).", "relaxation of the likeliest forms by B3LYP-D4 in C-PCM water, in PySCF (31 atoms): 1,464 s on 16 vCPUs (AMD EPYC).", "def2-TZVPD single points in PySCF, in four functionals in SMD water, and in ωB97M-V also in C-PCM and a vacuum, 3 runs (22 atoms): 642 to 686 s each on 8 vCPUs (AMD EPYC).", "relaxation with outer waters by B3LYP-D4 in C-PCM water, in PySCF, 3 runs (55 to 61 atoms): 951 to 2,619 s each on 32 vCPUs (AMD EPYC)."]}